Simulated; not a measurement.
{"formula": "PtAuIn4", "space_group": "P4/mmm", "property": "electric field gradients and quadrupole couplings", "method": {"name": "r²SCAN", "program": "dft", "known_error": "These runs use's own PAW data, which differ from the ground state's."}, "notes": ["The gradients are for atoms at rest. Vzz is the tensor's principal value of largest size. A coupling is the size of eQVzz/h, for the isotope's tabulated quadrupole moment Q (Stone, IAEA, INDC(NDS)-0833, 2021).", "Spin–orbit coupling is left out, which can move the gradients at and beside Pt, Au and In. In our tests it moved some heavy elements' by next to nothing, and Bi's in Bi₂Se₃ by over half.", "We haven't compared a gradient at Pt with measurement, so the known error doesn't cover it."], "caution": "Some of these results are doubtful; see the notes after them.", "values": {"sites": {"Pt": {"Vzz_1e21_V_per_m2": 1.33, "asymmetry": 0.0}, "Au": {"Vzz_1e21_V_per_m2": -1.29, "asymmetry": 0.0, "Vzz_axis": "along c", "isotope": "197Au", "quadrupole_coupling_size_MHz": 17.1, "highest_NQR_line_MHz": 8.53}, "In": {"Vzz_1e21_V_per_m2": -4.53, "asymmetry": 0.84, "isotope": "115In", "quadrupole_coupling_size_MHz": 84.5, "highest_NQR_line_MHz": 13.2}}}, "structure": {"cell": {"a": 4.575, "c": 6.502}, "sites": [["Pt", "1a", 0, 0, 0], ["Au", "1d", 0.5, 0.5, 0.5], ["In", "4i", 0, 0.5, 0.2421]], "relaxed_in": "r²SCAN", "starting_structure": "a calculated one from the Alexandria database"}, "ground_state": {"method": "r²SCAN", "program": "dft", "energy_above_hull_meV_per_atom": 1, "magnetic_order": "none"}, "notes_on_the_results": {"notes": ["At Au, a coarser mesh of k-points changes the gradient by 12%.", "By Löwdin's projections in the DFT code, Au's d orbitals hold 9.59 electrons, and dxy + dx²−y² − (dxz + dyz)/2 − dz² is 0.00, with z along the axis of Vzz. These counts move charge from anions to cations, so they compare only between sites with like neighbours, and to about 0.03 electron. A positive imbalance makes Vzz more positive, but uneven p orbitals, which aren't counted, often outweigh it.", "The gradient at Pt is what is left of large parts that cancel.", "The gradient at Au is less sure than the known error says. Those of linear gold(I) were 11 to 38% too small, and those of square-planar gold(III) up to 1.9 mm/s off, most of all where the measured one is near zero.", "At Pt and In, a coarser mesh of k-points may change the gradient by up to a quarter, or by 0.04 × 10²¹ V/m² where it is small.", "Where the asymmetry is near 1, Vzz's sign and axis say little."]}, "run_times": {"this_property": ["r²SCAN single point with electric field gradients (6 atoms, 2,916 k-points): 26 s on 4 vCPUs (Intel Xeon).", "r²SCAN single point with electric field gradients on a coarser k-mesh as a check (6 atoms, 1,372 k-points): 14 s on 4 vCPUs (Intel Xeon).", "r²SCAN single point (6 atoms, 640 k-points): 15 s on 4 vCPUs (AMD EPYC).", "Together these used 3.7 vCPU-minutes."]}}